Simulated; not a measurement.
{"formula": "SrTeO3", "space_group": "P2_1/c", "property": "point defect", "of": {"defect": "O vacancy", "site": ["O", "4e", 0.394, 0.5899, 0.8189]}, "method": {"name": "r²SCAN supercell at one k-point, searched from several starting structures in PBEsol, corrected for its size, and set against HSE06's band edges", "program": "VASP 6.6.1, with our DFT code for the band edges and the permittivity, and pydefect 0.10.1 for the correction", "known_error": "Seven anion vacancies' levels were 0.6 eV from measured ones on average; formation energies were 0.5 eV off for Schottky and Frenkel pairs, nearly all in halides, and a like calculation of neutral oxygen vacancies was 0.8 eV off."}, "notes": ["The band edges are HSE06's, by our DFT code, 5.0 eV apart. Aligned by the mean electrostatic potential, HSE06's valence-band top lies 0.57 eV below r²SCAN's, and its conduction-band bottom 0.31 eV above r²SCAN's, whose gap is 4.11 eV with the supercell's settings. These values leave out spin–orbit coupling, which narrows the ground state's gap by 0.02 eV. Unless it is said below, a deep level stays put while those edges move, so its depth changes by that edge's shift.", "The remaining notes are on the crystal's structure and ground state.", "The gap in r²SCAN is typically 20 to 30% too narrow, by our tests."], "caution": "Some of these results are doubtful; see the notes after them.", "structure": {"cell": {"a": 6.796, "b": 7.238, "c": 8.716, "beta": 126.73}, "sites": [["Sr", "4e", 0.139, 0.1286, 0.3695], ["Te", "4e", 0.372, 0.6689, 0.6048], ["O", "4e", 0.0881, 0.6839, 0.9799], ["O", "4e", 0.2221, 0.0297, 0.9368], ["O", "4e", 0.394, 0.5899, 0.8189]], "relaxed_in": "r²SCAN", "starting_structure": "a calculated one from the Materials Project"}, "values": {"stable_charges": null, "transition_levels": null, "formation_energy_with_fermi_level_at_valence_band_top_eV": null, "formation_energy_with_fermi_level_in_mid_gap_eV": null}, "ground_state": {"method": "r²SCAN", "program": "our DFT code", "energy_above_hull_meV_per_atom": 0, "magnetic_order": "none"}, "notes_on_the_results": {"notes": ["Charges from +2 to −4 were calculated, in a supercell of 60 atoms whose images lie 9.9 Å apart. There, at one mean-value k-point, away from Γ, VASP relaxed 14 defect structures with PBEsol, and then, with r²SCAN, the best at each charge that the defect held. A relaxation stops, often at its first step in the second functional, once it is predicted to gain under 4 meV more in the first or 8 meV in the second, and that gain is counted. One that runs out of steps may have up to 50 meV left. The size correction (after Kumagai and Oba) uses a static permittivity of 8.5 to 10.0 by axis. Of three sites it is on the one that is lowest at a charge of +2, by 0.03 and 0.31 eV in PBEsol. Its other charges were started only there, and on another site its levels may differ.", "The defect's levels aren't settled, since at a charge of −3 and −4 the whole cell rearranged. Started from the same rearrangement, the perfect supercell gains nothing that matters in PBEsol, so the rearrangement is the defect's own, and reaches too far for this cell.", "The study goes on without counting those runs of the defect, so none of the numbers below is settled. That leaves no calculated state at a charge of −3 and −4, though one there may be stable. It may lie far lower, so any formation energy below may be far too high, and any charge beyond those that were calculated is a guess. As the Fermi level rises through the gap, the defect's charge goes from +2 to +1, then 0, then −1, then −2. (+2/+1) lies 1.96 eV above the valence-band top and 3.03 eV below the conduction-band bottom. (+1/0) lies 2.02 eV above the valence-band top and 2.97 eV below the conduction-band bottom. (0/−1) lies 4.06 eV above the valence-band top and 0.93 eV below the conduction-band bottom. (−1/−2) lies 4.53 eV above the valence-band top and 0.46 eV below the conduction-band bottom.", "At a charge of +2, its nearest Te (at first 1.87 Å away) moves about 0.6 Å outwards. At a charge of +1, with one unpaired electron and 50% of the atoms' spin on one Te, its nearest Te (at first 1.87 Å away) moves about 0.05 Å inwards. At a charge of 0, its nearest Te (at first 1.87 Å away) moves about 0.35 Å inwards. At a charge of −1, with one unpaired electron and 66% of the atoms' spin on one Te and two O, its nearest Te (at first 1.87 Å away) moves about 0.6 Å inwards. At a charge of −2, its nearest Te (at first 1.87 Å away) moves about 0.75 Å inwards.", "Formation energy, not settled: 1.21 eV with the Fermi level in mid-gap (−2.77 eV at the valence-band top and −0.18 eV at the conduction-band bottom), under the conditions of growth that favour the defect most, with a chemical potential, counted from the element at 0 K, of −2.01 eV for O, in equilibrium with elemental Te and solid Sr₃TeO₆ from the Materials Project. Under the conditions that favour it least, it costs 0.55 eV more. Where the energy is below zero, the defect would form until it had moved the Fermi level.", "At a charge of +1 the defect can capture an electron from the conduction-band bottom, which frees 2.97 eV. Its luminescence isn't settled, since its levels aren't, so these numbers are only for information. The atoms then move, by 5.1 amu^½ Å in mass-weighted distance, and give 0.94 eV to phonons, so the emission peaks at 2.02 eV. Of that relaxation, 0.34 eV is the correction for the cell's size, mostly for the ions' polarisation beyond it. The motion and its forces are only those within the cell. By the forces that set off that motion, the phonons' mean energy is 49 meV, and so the Huang–Rhys factor is 19. That makes the band 0.51 eV wide at half its height in the cold, and 0.59 eV at 300 K. The two states' parabolas cross 1.1 eV up, which is the classical barrier to capture without light. Any error in HSE06's gap passes into these energies.", "At a charge of −3 and −4 at least one starting structure didn't settle, or rearranged the whole cell, and is left out.", "These further numbers aren't settled. States at a charge of −3 and −4 aren't counted, since the whole cell rearranged. If they are counted, then by r²SCAN's own states, at +2, +1, 0, −1, −2, −3 and −4, (0/−4) lies 1.32 eV below the conduction-band bottom, and the uncounted state at a charge of −3 misses being stable by 0.94 eV."]}, "run_times": {"this_property": ["Our DFT code, r²SCAN single point (20 atoms, 36 k-points): 14 s on 4 vCPUs (AMD EPYC).", "Our DFT code, HSE06 single point with band energies (20 atoms, 20 k-points, bands at 4 k-points): 1.8 min on 16 vCPUs (AMD EPYC).", "Our DFT code, r²SCAN single point with band energies (20 atoms, 60 k-points, bands at 4 k-points): 18 s on 4 vCPUs (AMD EPYC).", "Our DFT code, r²SCAN DFPT Γ-point phonons, permittivity and Born charges with their ground state (20 atoms, 36 k-points, further k-points of its own for the field's response): 56 s on 16 vCPUs (AMD EPYC).", "pydefect, finite-size charge corrections, 20 runs: 2 to 4 s each on 4 vCPUs, summing to 57 s.", "Its runs, timed or not, include those on the perfect crystal, and any on an element, but not those behind its hull of competing phases."]}}